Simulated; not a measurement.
{"formula": "ScTiFeCo", "space_group": "F-43m", "property": "optical response and colour of a metal", "method": {"name": "r²SCAN", "program": "dft", "known_error": "In our tests on 21 metals, its reflectance near 633 nm missed the measured one by 4 percentage points in the median, but by 19 to 28 in copper, TiN and AuAl₂, and in an earlier test by 38 in VN."}, "notes": ["The spectrum is that of independent particles, without local fields or spin–orbit coupling. The free electrons' damping isn't calculated, but taken as 0.1 eV. The transitions between bands are smeared by 0.1 eV, and their lifetimes, which would smooth peaks and dips, are left out.", "A reflectance is a flat surface's at normal incidence, and the colour is that of its mirror reflection in daylight. They and ε are means over polarisations. The film is free-standing and has that mean ε, and the sunlight is AM1.5G. The sphere is far smaller than the wavelength, and a value for a range is a mean over photon energy. The dip is the lowest clear local minimum from 390 to 750 nm, and its place is only rough.", "These are the figures of the magnetic order that is given, and can change much with that order. The plasma energy and colour can be far off if the moments are false. Its magnetic order, with its orbitals, has less symmetry than the structure, and so adds to any difference between polarisations. Domains, or warmth, would average that part out.", "The lowest plasmon is taken as the first energy at which ε₁ rises through zero with an ε₂ under 2, or under 5 if that zero is sharp. The strongest peak of energy loss can lie far higher. Over 8 eV ε₁ often grazes zero, so the plasmon can be many eV wide, and another zero could have counted. Its energy hasn't been tested against measurement.", "The remaining notes are on the crystal's structure and ground state.", "r²SCAN puts the magnetic metals Cr, Fe and Co too low in energy beside many of their compounds, so one that has been made can seem unstable, most of all where that element is among its competing phases.", "r²SCAN can give a metal moments that are too large, or that the real one lacks, and can choose the wrong order."], "caution": "The crystal's structure or ground state is in some doubt; see the notes after the results.", "values": {"unscreened_plasma_energy_of_free_electrons_eV": 3.74, "polarisation_of_plasmon_and_onset": "in the direction in which the crystal conducts best", "lowest_plasmon_eV": 14.73, "interband_onset_eV": null, "reflectance_percent": {"450 nm": 55, "550 nm": 52, "633 nm": 51, "650 nm": 52}, "permittivity_at_633_nm": {"ε1": 7.2, "ε2": 22}, "dip_in_reflectance": {"wavelength_nm": 610, "reflectance_percent": 51}, "interband_ε2": {"0.5 eV": 23, "0.75 eV": 33, "1 eV": 35, "1.25 eV": 32, "1.5 eV": 26, "2 eV": 22, "3 eV": 24, "5 eV": 14}, "colour_CIELAB": {"L*": 77, "a*": 1, "b*": -3, "C*": 3}, "sunlight_absorbed_by_an_opaque_piece_percent": 44, "daylight_through_a_10_nm_film_percent": 19, "width_of_hyperbolic_range_eV": null, "absorption_of_a_small_sphere_in_water_um2_per_um3": {"400 to 700 nm": 9.7, "700 to 1350 nm": 4.4}, "mean_interband_ε2_from_800_to_2500_nm": 31}, "structure": {"cell": {"a": 6.08}, "sites": [["Sc", "4a", 0, 0, 0], ["Ti", "4b", 0.5, 0.5, 0.5], ["Fe", "4c", 0.25, 0.25, 0.25], ["Co", "4d", 0.75, 0.75, 0.75]], "relaxed_in": "r²SCAN", "starting_structure": "a calculated one from the Alexandria database"}, "ground_state": {"method": "r²SCAN", "program": "dft", "energy_above_hull_meV_per_atom": 115, "magnetic_order": "antiferromagnetic"}, "notes_on_the_results": {"notes": ["The free electrons' plasma energy is 3.74 eV (4.0 nearly perpendicular to the ac plane, 4.0 at 4° from a and 3.1 along c). The plasmon is given for light polarised in the direction in which the crystal conducts best. That polarisation's ε₁ first rises through zero at 0.62 eV, but with an ε₂ of 34 that is too damped to count as a plasmon. The lowest zero that is sharp, or has little loss, is the plasmon at 14.73 eV.", "Up to 8 eV, the mean ε₂ of the transitions between bands has local peaks of 35 at 1.0 eV, 26 at 2.8 eV and 15 at 5.0 eV. For light polarised in the direction in which the crystal conducts best, the ε₂ of the transitions between bands is already over 1 at 0.3 eV, the lowest energy that is looked at, so no onset is given. A clear window, in which it stays under 1 just above the plasmon, is looked for only where the plasmon lies under 5 eV.", "At 633 nm, depending on the polarisation, the reflectance runs from 51 to 53%, a contrast of 2 points.", "Between 0.5 and 5 eV, a small sphere of it in water absorbs with its most prominent peak at 4.44 eV, where its cross-section for each volume is 45 μm² per μm³ and ε is −2.6 + 9.1i. The sphere's plasmon needs ε₁ near −3.5 and a small ε₂.", "From 0.42 eV to 0.61 eV, ε₁ is negative for one polarisation and positive for another. But to count as hyperbolic it has to be larger in size than ε₂ in both, and no such range is 0.05 eV wide. Within that stretch it comes nearest at 0.50 eV, where ε is −19 + 35i along a and 15 + 29i along c.", "The order of its spins splits polarisations that the structure makes alike, so its contrast between polarisations and any hyperbolic range may owe something to that order, and aren't given as values.", "The remaining notes are on the crystal's structure and ground state.", "In its magnetic order, a distortion strains the crystal by up to 1.0%, which is averaged out in the structure that is given."]}, "run_times": {"this_property": ["r²SCAN single point with independent-particle optics (8 atoms, 768 k-points, 384-point k-mesh for the optics, 134 bands, k·p interpolation between the k-points, spin-polarised): 6.3 min on 4 vCPUs (Intel Xeon)."]}}